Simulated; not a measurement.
{"material": "P-6m2 MoP(10-11) on P2₁/m MoTe₂(001)", "family": "joints between two conductors", "design": {"substrate": "MoTe2 P2_1/m", "film": "MoP", "fit": 1}, "method": "One abrupt interface between two stoichiometric slabs in vacuum, at 0 K, with the film strained to the substrate. Indices are on the axes of each space group's standard setting. Each crystal was relaxed beforehand in r²SCAN+rVV10 in VASP. The learned potential PET-MAD ranked its faces and endings, and with D3 chose the arrangement, and but for magnetic metals and some other magnets set the film's thinning and inner displacements and each slab's far face, which DFT holds as they are. r²SCAN+rVV10 in our DFT code (PAW, 480 eV, dipole correction) relaxed up to 6 Å on each side of the interface, and the same atoms of each slab alone, for up to three pairs of endings. The values are those of the pair with the highest work of separation less the cost of its two cuts, which is the potential's less what the bare slabs gain in DFT.", "check_against_measurements": {"summary": "The works were compared with published values for 30 pairs. The 6 pairs of solid elements, whose values rest on estimated surface energies, were 0.27 J/m² off (root mean square), but the 24 of a metal on a carbide, nitride or boride, mostly measured as liquid drops and then raised by 28% (the median by which the solid metals' calculated surface energies exceed their liquids' measured surface tensions), were 1.3 J/m² too high on average, and their differences hardly beat predicting none (1.15 against 1.26 J/m²). The work functions of 41 faces, nearly all of elements, were 0.31 eV off, and 0.11 eV too low on average. Works between other compounds, and the distance, are unchecked. About a fifth of the library was added after this comparison: most of its magnets, ordered alloys and semimetals, every crystal of over 24 atoms, and those with Pr, Nd or a noble gas.", "properties": {"work of separation": {"bar": "missed, with an error in a change of 1.18 J/m², against a bar of 0.45 and 1.44 for predicting no change", "least_change_taken_as_resolved": "1.45 J/m²"}, "contact potential": {"bar": "missed, with an error in a change of 0.41 eV, against a bar of 0.30 and 0.82 for predicting no change", "least_change_taken_as_resolved": "0.45 eV"}}}, "warnings": ["Nothing tests how far the two crystals would react in time, or whether this interface could be grown. Other faces, endings or oxygen contents can give very different values."], "caution": "Some of these results are doubtful; see the notes after them.", "substrate": {"formula": "MoTe2", "space_group": "P2_1/m", "lattice_lengths_A": [6.331, 3.497, 14.167], "face": "(001)", "cells_in_the_ending": 1, "outer_planes_before_relaxing": "Te, Te at 0.6 Å, Mo₂ at 2.1 Å", "on_the_relaxed_bare_face": "each element's outermost atom lies at a depth of 0.0 Å for Te and 1.9 Å for Mo", "bare_work_function_eV": 4.75}, "film": {"formula": "MoP", "space_group": "P-6m2", "lattice_lengths_A": [3.229, 3.229, 3.18], "face": "(10-11)", "cells_in_the_ending": 1, "outer_planes_before_relaxing": "Mo, P at 0.4 Å, Mo at 2.1 Å, P at 2.5 Å", "on_the_relaxed_bare_face": "each element's outermost atom lies at a depth of 0.0 Å for Mo and 0.1 Å for P", "note": "The lattice lengths are the unstrained crystal's, and the bare levels the strained film's.", "bare_work_function_eV": 4.23}, "fit": "5 cells of MoP(10-11) on 3 of MoTe₂(001), with [1-10-1] along [100], in 66.4 Å² and 96 atoms; the film is strained by +1.9% and −4.7% in the plane and +1.0% along its normal", "values": {"work_of_separation_J_per_m2": 1.2, "shortest_distance_across_A": 2.64, "contact_potential_eV": -0.52}, "standard_errors": {"contact_potential_eV": 0.01, "shortest_distance_across_A": 0.01}, "definitions": {"work_of_separation_J_per_m2": "The energy to part the interface into two relaxed slabs, with the film still strained.", "shortest_distance_across_A": "The shortest distance between an atom of the substrate and one of the film.", "contact_potential_eV": "The film's work function less the substrate's, on the bare faces that join.", "standard_errors": "Rough allowances for tied endings, a field in a slab, charge in r²SCAN's bands or a semimetal's gap on the k-mesh. They aren't statistical, and leave out the method's own error."}, "search": ["the learned potential PET-MAD, with D3's dispersion, relaxed 32 placings of 2 pairs of endings, and has a work of separation of 1.42 J/m² for this one", "MoTe₂ ends, before relaxing and in one cell of its face, in Te, Te at 0.6 Å, Mo₂ at 2.1 Å", "MoP ends, before relaxing and in one cell of its face, in Mo, P at 0.4 Å, Mo at 2.1 Å, P at 2.5 Å"], "other_endings": ["in the same DFT with MoTe₂ ending in another arrangement of the same planes, which ranks 0.01 J/m² behind: contact potential −0.54 eV and work of separation 1.19 J/m², with a bare work function of 4.77 eV for MoTe₂ and Mo–Te nearest across (its joined cell's furthest atom, of Te, moved 0.41 Å)", "another pair of endings ties with the first, in this ranking or in the potential's alone, so its values could have come first"], "bonding": "shortest distance across 2.64 Å (Mo–Te, the film's atom first); contacts within 1.17 times their covalent radii and 0.7 Å of both atoms' shortest: Mo–Te 10.5 per nm² at 2.64–3.34 Å", "structure": {"cell_A": [[0.0, 6.331, 0.0], [-10.492, 0.0, 0.0], [0.0, 0.0, 38.4]], "symbols": "Te Te Mo Mo Te Te Te Te Mo Mo Te Te Te Te Mo Mo Te Te Te Te Mo Mo Te Te Te Te Mo Mo Te Te Te Te Mo Mo Te Te P Mo P Mo P Mo P Mo P Mo P Mo P Mo P Mo P Mo P Mo P Mo P Mo P Mo P Mo P Mo P Mo P Mo P Mo P Mo P Mo P Mo P Mo P Mo P Mo P Mo P Mo P Mo P Mo P Mo P Mo", "substrate_atoms": 36, "positions_from_the_learned_potential_A": [[-4.37, 3.63, 7.03], [-6.12, 0.44, 7.6], [-6.12, 4.3, 8.98], [-4.37, 2.01, 9.18], [-4.38, 5.86, 10.53], [-6.12, 2.67, 11.13], [-6.12, 0.2, 14.14], [-4.33, 3.43, 14.52], [-4.21, 5.89, 15.97], [-5.95, 1.94, 16.15], [-6.06, 4.49, 17.54], [-4.35, 1.22, 18.14], [-0.87, 3.63, 7.03], [-2.62, 0.44, 7.6], [-2.62, 4.3, 8.98], [-0.88, 2.01, 9.18], [-0.88, 5.86, 10.53], [-2.62, 2.67, 11.13], [-2.58, 0.17, 13.94], [-0.89, 3.36, 14.5], [-0.9, 5.79, 15.94], [-2.63, 1.82, 16.06], [-2.66, 4.22, 17.49], [-0.93, 1.08, 18.01], [-7.87, 3.63, 7.03], [-9.62, 0.44, 7.6], [-9.62, 4.3, 8.98], [-7.87, 2.01, 9.18], [-7.88, 5.86, 10.53], [-9.62, 2.67, 11.13], [-9.62, 0.21, 14.05], [-7.88, 3.43, 14.69], [-7.98, 5.9, 16.06], [-9.75, 1.9, 16.15], [-9.67, 4.33, 17.64], [-7.84, 1.37, 17.98], [-2.56, 3.97, 31.37], [-0.72, 5.42, 30.83], [-0.17, 3.75, 29.21], [-2.56, 3.94, 28.82], [-1.97, 2.3, 27.09], [-0.15, 3.75, 26.72], [-1.68, 4.65, 24.97], [-1.96, 2.31, 24.62], [-9.76, 4.46, 22.88], [-1.65, 4.66, 22.5], [-1.08, 3.0, 20.64], [-1.37, 0.64, 20.57], [-4.66, 0.17, 31.37], [-2.82, 1.62, 30.83], [-2.27, 6.29, 29.21], [-4.66, 0.14, 28.82], [-4.07, 4.83, 27.09], [-2.25, 6.29, 26.72], [-3.77, 0.84, 24.96], [-4.05, 4.84, 24.6], [-1.36, 0.67, 22.93], [-3.74, 0.85, 22.49], [-3.18, 5.49, 20.6], [-3.45, 3.13, 20.4], [-8.86, 5.24, 31.37], [-7.02, 0.36, 30.83], [-6.47, 5.02, 29.21], [-8.85, 5.2, 28.82], [-8.27, 3.57, 27.09], [-6.45, 5.02, 26.72], [-7.96, 5.91, 24.97], [-8.25, 3.58, 24.64], [-5.56, 5.73, 22.81], [-7.93, 5.91, 22.51], [-7.39, 4.26, 20.62], [-7.7, 1.91, 20.57], [-6.76, 2.71, 31.37], [-4.92, 4.16, 30.83], [-4.37, 2.49, 29.21], [-6.75, 2.67, 28.82], [-6.17, 1.04, 27.09], [-4.35, 2.49, 26.72], [-5.87, 3.38, 24.98], [-6.14, 1.03, 24.62], [-3.47, 3.2, 22.81], [-5.87, 3.39, 22.52], [-5.36, 1.75, 20.79], [-5.55, 5.71, 20.38], [-0.46, 1.44, 31.37], [-9.12, 2.89, 30.83], [-8.57, 1.22, 29.21], [-0.46, 1.4, 28.82], [-10.37, 6.1, 27.09], [-8.55, 1.22, 26.72], [-10.07, 2.11, 24.98], [-10.33, 6.09, 24.63], [-7.68, 1.93, 22.94], [-10.04, 2.13, 22.53], [-9.5, 0.44, 20.69], [-9.74, 4.43, 20.46]], "relaxed_positions_A": [[-4.37, 3.63, 7.03], [-6.12, 0.44, 7.6], [-6.12, 4.3, 8.98], [-4.37, 2.01, 9.18], [-4.38, 5.86, 10.53], [-6.12, 2.67, 11.13], [-6.08, 0.19, 14.23], [-4.32, 3.47, 14.61], [-4.13, 5.91, 16.04], [-6.0, 1.96, 16.21], [-6.02, 4.53, 17.62], [-4.27, 1.35, 18.15], [-0.87, 3.63, 7.03], [-2.62, 0.44, 7.6], [-2.62, 4.3, 8.98], [-0.88, 2.01, 9.18], [-0.88, 5.86, 10.53], [-2.62, 2.67, 11.13], [-2.55, 0.16, 13.97], [-0.82, 3.39, 14.54], [-0.84, 5.82, 15.95], [-2.58, 1.85, 16.07], [-2.58, 4.24, 17.52], [-0.89, 1.12, 18.01], [-7.87, 3.63, 7.03], [-9.62, 0.44, 7.6], [-9.62, 4.3, 8.98], [-7.87, 2.01, 9.18], [-7.88, 5.86, 10.53], [-9.62, 2.67, 11.13], [-9.58, 0.22, 14.05], [-7.85, 3.45, 14.7], [-8.0, 5.89, 16.1], [-9.64, 1.89, 16.18], [-9.63, 4.32, 17.68], [-7.81, 1.31, 18.06], [-2.62, 3.93, 31.44], [-0.79, 5.38, 30.9], [-0.24, 3.71, 29.28], [-2.62, 3.89, 28.89], [-2.04, 2.26, 27.16], [-0.22, 3.71, 26.79], [-1.72, 4.62, 25.04], [-2.01, 2.27, 24.68], [-9.8, 4.43, 22.97], [-1.69, 4.62, 22.55], [-1.13, 2.94, 20.75], [-1.4, 0.61, 20.59], [-4.72, 0.13, 31.44], [-2.89, 1.58, 30.9], [-2.34, 6.24, 29.28], [-4.72, 0.09, 28.89], [-4.14, 4.79, 27.16], [-2.32, 6.24, 26.79], [-3.81, 0.81, 25.04], [-4.09, 4.8, 24.66], [-1.4, 0.63, 22.99], [-3.78, 0.81, 22.54], [-3.25, 5.48, 20.7], [-3.5, 3.13, 20.44], [-8.92, 5.19, 31.44], [-7.08, 0.31, 30.9], [-6.53, 4.97, 29.28], [-8.92, 5.16, 28.89], [-8.33, 3.52, 27.16], [-6.51, 4.97, 26.79], [-8.01, 5.88, 25.05], [-8.29, 3.54, 24.7], [-5.6, 5.7, 22.92], [-7.97, 5.87, 22.57], [-7.44, 4.19, 20.72], [-7.73, 1.85, 20.64], [-6.82, 2.66, 31.44], [-4.99, 4.11, 30.9], [-4.43, 2.44, 29.28], [-6.82, 2.62, 28.89], [-6.23, 0.99, 27.16], [-4.41, 2.44, 26.79], [-5.91, 3.35, 25.04], [-6.18, 0.99, 24.69], [-3.5, 3.16, 22.9], [-5.89, 3.36, 22.57], [-5.39, 1.69, 20.85], [-5.62, 5.66, 20.44], [-0.53, 1.39, 31.44], [-9.18, 2.84, 30.9], [-8.63, 1.18, 29.28], [-0.52, 1.36, 28.89], [-10.43, 6.05, 27.16], [-8.61, 1.18, 26.79], [-10.12, 2.08, 25.05], [-10.38, 6.06, 24.69], [-7.71, 1.89, 23.03], [-10.08, 2.09, 22.59], [-9.55, 0.39, 20.78], [-9.78, 4.39, 20.54]], "largest_force_eV_per_A": 0.07}, "notes_on_the_results": {"warnings": ["MoTe₂ has few states at its Fermi level, which its faces, strain or doping can therefore move, and it's calculated without spin–orbit coupling."]}, "run_times": ["structure search with the learned potential PET-MAD and D3 (96 atoms): 165 s on 16 vCPUs (AMD EPYC).", "r²SCAN+rVV10 relaxation of a slab in our DFT code, 5 runs (36 to 96 atoms): 55 to 288 s each on 16 vCPUs (AMD EPYC).", "r²SCAN+rVV10 single point of a slab in our DFT code, 2 runs (96 atoms): 232 to 249 s each on 60 vCPUs (Intel Xeon).", "r²SCAN+rVV10 single point of a slab in our DFT code, 3 runs (36 to 60 atoms): 96 to 225 s each on 16 vCPUs (AMD EPYC, Intel Xeon)."]}